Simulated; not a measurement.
{"formula": "CuC2O2N2H10Cl2", "space_group": "P-1", "property": "lattice thermal conductivity", "of": {"temperature_K": 300}, "method": {"name": "the phonons' Boltzmann equation with three-phonon, four-phonon and isotope scattering but none by spins, and wave-like tunnelling between branches, on forces from r²SCAN+rVV10", "program": "The DFT code, phono3py 4.13 and FourPhonon 1.3, with our own scripts for the force constants", "known_error": "In our tests near 300 K, some in PBEsol, crystals that were too anharmonic for this method or had imaginary modes came out at 0.3 to 4 times the measured value."}, "notes": ["The forces are those of the antiferromagnetic state that was calculated, at 0 K. Heat that the spins carry is left out, and so is their scattering of phonons. That scattering would lower the lattice's part, above all where the spins are disordered. In our test at 300 K, MnF₂, MnO and MnTe, and NiO and Fe₂O₃ with a U, came out at 0.7 to 1.4 times their measured conductivities, but Cr₂O₃ at 3.4 times.", "Wavevectors q are in the reciprocal axes of the conventional cell.", "The remaining notes are on the crystal's structure and ground state.", "Without a U, the gap in r²SCAN+rVV10 of a compound with moments on an open d shell can be several times too narrow.", "r²SCAN+rVV10 can choose the wrong magnetic order, or give one to a crystal that really has none."], "caution": "Some of these results are doubtful; see the notes after them.", "structure": {"cell": {"a": 3.737, "b": 5.561, "c": 8.627, "alpha": 99.93, "beta": 98.71, "gamma": 90.98}, "sites": [["N", "2i", 0.0082, 0.1938, 0.8265], ["H", "2i", 0.0156, 0.6238, 0.1314], ["H", "2i", 0.1035, 0.2311, 0.5422], ["H", "2i", 0.1828, 0.5333, 0.3853], ["H", "2i", 0.2594, 0.1741, 0.7922], ["H", "2i", 0.3655, 0.7871, 0.537], ["Cu", "1a", 0, 0, 0], ["C", "2i", 0.1669, 0.7284, 0.4301], ["O", "2i", 0.2524, 0.8676, 0.3142], ["Cl", "2i", 0.4593, 0.2768, 0.1359]], "relaxed_in": "r²SCAN+rVV10", "starting_structure": "a measured one from the Crystallography Open Database"}, "values": {"conductivity_W_per_m_K": null}, "ground_state": {"method": "r²SCAN+rVV10", "program": "dft", "energy_above_hull_meV_per_atom": 370, "magnetic_order": "antiferromagnetic"}, "notes_on_the_results": {"notes": ["The conductivity isn't settled, since the calculation gives its phonons a mean width of 68.4% of their frequencies, counting none as over 100%, which is too wide for the method, whose limit is 8%. That width may be the method's error, since the crystal has stiff bonds, with phonons up to 3393 cm⁻¹, and where such bonds swing, as in a molecular ion, this method can overstate four-phonon scattering. Without four-phonon scattering, whose calculated rates are unsure once they are so high, the mean width would be 4.6%. The fitted force constants give no imaginary phonon.", "Much of the heat would pass by tunnelling between modes, which this method overestimates in a crystal of weakly bound layers, chains or molecules. The solution itself came to 2.51 W/(m K), as a mean over directions. That and the figures below may be far off, and count as no values. In our tests, crystals that were too anharmonic mostly came out at 0.4 to 0.9 times their measured conductivities, but CuI at 4 times. The force constants were fitted to the forces in 70 randomly displaced supercells, with Born charges found by perturbation theory with PBEsol+U, on the crystal as relaxed in that, with a U of 7 eV on Cu.", "By direction, the solution came to 2.88 W/(m K) along a, 2.65 along b and 1.78 along c, and its principal values are 1.45, 2.64 and 3.43. The lowest lies 26° from c. The lowest isn't settled, since much of it is tunnelling between modes, which this method overestimates across weakly bound layers or chains. The middle principal value, 2.64, may be too high, since 89% of it is tunnelling between modes, which this method overestimates across weakly bound chains or molecules.", "The heat capacity is 2.00 MJ/(m³ K). In displacements as large as classical thermal motion's, the cubic forces are 14% of the harmonic ones. The strongest bonds set that figure, which says little of a loosely held atom. Over all the modes, most of which carry little heat, the phonons' widths are on average 68.4% of their frequencies, and would be 4.6% without four-phonon scattering. Four-phonon collisions make 61% of the scattering of those that carry the heat.", "Half of the heat is carried by phonons below 37 cm⁻¹, and nine tenths below 70, in a spectrum that reaches 3393 and whose widest gap runs from 1610 to 3015. Half is carried by free paths of over 5.4 nm, in modes that hold 0.37% of the heat capacity. Half is carried by phonons that are faster than 2.6 km/s, and half by those that live longer than 2.0 ps. These medians follow whichever modes still carry the heat, so more scattering can raise them.", "By frequency, 10% of the heat is carried below 20 cm⁻¹, and from there, in steps of 10 cm⁻¹, the shares are 16, 29, 14, 15, 6, 3, 2 and 1%, with 4% above 100. By branch, counted from the lowest at each wavevector, the first 6 carry 25, 36, 31, 2, 2 and 1%, and the other 51 together 3%.", "These are the 8 modes with the largest shares of the heat on this mesh of 385 wavevectors, each with its number of equivalent wavevectors, its frequency, speed and lifetime, and their joint share: branch 3 at q = (1/11, 0, 0), ×2, 36 cm⁻¹, 4.0 km/s, 4.6 ps, 6.1%; branch 2 at q = (1/11, −1/7, 0), ×2, 30 cm⁻¹, 4.1 km/s, 4.6 ps, 5.8%; branch 2 at q = (0, 0, 1/5), ×2, 24 cm⁻¹, 3.0 km/s, 7.1 ps, 4.8%; branch 3 at q = (0, 1/7, 0), ×2, 34 cm⁻¹, 4.0 km/s, 2.9 ps, 4.1%; branch 2 at q = (0, 1/7, 0), ×2, 28 cm⁻¹, 3.1 km/s, 3.9 ps, 3.3%; branch 2 at q = (1/11, 0, 0), ×2, 19 cm⁻¹, 2.5 km/s, 6.0 ps, 3.1%; branch 3 at q = (1/11, 1/7, −1/5), ×2, 59 cm⁻¹, 3.4 km/s, 3.7 ps, 3.1%; branch 3 at q = (1/11, 1/7, 0), ×2, 47 cm⁻¹, 3.5 km/s, 3.4 ps, 3.0%. The modes nearest Γ also stand for the longer waves that the mesh misses, so their shares, and those of the lowest frequencies, depend on the mesh. The four-phonon rates are sampled at random, so the lifetime and share of a mode that is scattered mostly that way can be far off.", "It would be 34% higher without four-phonon scattering, the same with one isotope of each element, and the same by relaxation times. Tunnelling between modes gives 89% of it, or 2.2 W/(m K), which is left out of the shares of the heat above. Our own correction for the longest sound waves, which phono3py's mesh samples poorly, gives 3% of the conductivity. In grains of 100 nm, whose walls scatter every phonon, it is 2.48 W/(m K), or 99% as much. That includes 2.2 W/(m K) of tunnelling, which was calculated again with the walls' scattering added to the modes' widths. Of the heat in those grains, tunnelling aside, half is carried below 37 cm⁻¹ and nine tenths below 72, and the lowest three branches carry 91%. Tunnelling isn't calculated again for the mean values without four-phonon scattering and with one isotope of each element, but is held at 2.2 W/(m K).", "By the fitted force constants, the lowest optical mode at Γ is 88 cm⁻¹, with 63% of its kinetic energy on Cu, 14% on Cl and 13% on C; and the lowest mode of the waves that double the cell, at q = (0, 0, 1/2), is 33 cm⁻¹, moving the atoms mostly along a, with 40% of its kinetic energy on Cu, 35% on Cl and 12% on N. Under 40 cm⁻¹ the fit can be off by tens of cm⁻¹, and can hide a weak instability. A mode can be low because its atoms are heavy, so these shares needn't show which atom is held most loosely.", "At 300 K its phonons are strongly damped. Heat then also shifts their frequencies, which is left out, and can change the value by a third or more. The widths and the four-phonon share may be too high, and the conductivity too low, since the crystal has stiff bonds, with phonons up to 3393 cm⁻¹, and where such bonds swing, as in a molecular ion, this method can overstate four-phonon scattering. Hydrogen's zero-point motion is large, and its effect on the force constants is left out. In our test, r²SCAN gave LiH 1.5 times its measured conductivity, and NaH 3 times a pressed pellet's.", "A separate calculation of its harmonic spectrum, by frozen waves, found no imaginary mode at its own wavevectors."]}, "run_times": {"this_property": ["Drawing of randomly displaced supercells: 4 s on 4 vCPUs (AMD EPYC).", "r²SCAN+rVV10 single point, 74 runs (spin-polarised): from 17 s (114 atoms, 5 k-points) to 86 s (190 atoms, 12 k-points) on 16 vCPUs (AMD EPYC), summing to 42 min.", "PBEsol+U single point, 2 runs (38 atoms, 36 k-points, spin-polarised): 9 to 10 s each on 16 vCPUs (AMD EPYC).", "PBEsol+U search for the lowest filling of the orbitals (38 atoms, 12 k-points, spin-polarised, light settings): 22 s on 4 vCPUs (AMD EPYC).", "PBEsol+U relaxation, 3 runs (38 atoms, spin-polarised): from 13 s (32 k-points, 2 steps) to 41 s (36 k-points, 15 steps) on 16 vCPUs (AMD EPYC), summing to 74 s.", "PBEsol+U single point with band energies, 2 runs (38 atoms, 108 k-points, spin-polarised): 28 s (bands at 114 k-points) and 28 s (bands at 51 k-points) on 16 vCPUs (AMD EPYC).", "PBEsol+U DFPT permittivity and Born charges with their ground state (38 atoms, 48 k-points, further k-points of its own for the field's response, spin-polarised): 41 s on 16 vCPUs (AMD EPYC).", "phono3py and FourPhonon, phonon Boltzmann transport with three-phonon scattering and randomly sampled four-phonon processes, after a fit of force constants to given forces (19 atoms, 385 three-phonon q-points): 18 min on 16 vCPUs (AMD EPYC).", "Together these used 17 vCPU-hours."]}}